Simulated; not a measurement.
{"formula": "Sr5SbP2", "space_group": "I4/mcm", "property": "Mössbauer parameters", "of": {"nucleus": "121Sb"}, "method": {"name": "r²SCAN+rVV10", "program": "dft", "known_error": "In our tests its isomer shifts missed 16 measured ones by 0.5 mm/s on average, and its quadrupole couplings missed 83 measured ones of various elements, three of them Sb's, by 10% in the median."}, "notes": ["The parameters are for atoms at rest. Velocities are for the γ ray of 37.13 keV. The coupling is eQVzz, for the ground level's tabulated quadrupole moment Q of −543 mb (Stone, IAEA, INDC(NDS)-0833, 2021).", "The hyperfine field rests on the calculated magnetic order, leaves out its orbital and dipolar parts, and isn't given as a value. At Sb in Pd₂MnSb it was 15% too large (Phys. Rev. C 13, OSTI 7362589).", "The isomer shift is against InSb, from the density at the nucleus by a straight line that is fitted to the measured shifts of 16 sites. In our tests that line put InSb itself at +0.47 mm/s, and not at zero. How well it ranks similar crystals hasn't been tested.", "Spin–orbit coupling is left out, which can move the gradients at and beside Sb. In our tests it moved some heavy elements' by next to nothing, and Bi's in Bi₂Se₃ by over half.", "The gradients are those of the magnetic state, whose order, uneven filling of the orbitals or slight distortion can give a site a gradient or an asymmetry that the structure's symmetry forbids.", "The remaining notes are on the crystal's structure and ground state.", "r²SCAN+rVV10 can choose the wrong magnetic order, or give one to a crystal that really has none."], "caution": "The crystal's structure or ground state is in some doubt; see the notes after the results.", "values": {"sites": {"Sb": {"isomer_shift_mm_per_s": 1.4, "quadrupole_coupling_mm_per_s": 1.12, "Vzz_1e21_V_per_m2": -2.56, "asymmetry": 0, "Vzz_axis": "along c (towards a neighbouring Sr)", "contact_hyperfine_field_T": null}}}, "structure": {"cell": {"a": 8.409, "c": 14.448}, "sites": [["Sr", "4c", 0, 0, 0], ["Sr", "16l", 0.1516, 0.6516, 0.1326], ["Sb", "4a", 0, 0, 0.25], ["P", "8h", 0.3428, 0.8428, 0]], "relaxed_in": "r²SCAN+rVV10", "starting_structure": "a guess, made by putting other elements into another crystal's structure, and relaxing or resizing it with learned potentials"}, "ground_state": {"method": "r²SCAN+rVV10", "program": "dft", "energy_above_hull_meV_per_atom": 0, "magnetic_order": "ferromagnetic", "kind_of_order_is_decided_in_this_method": false}, "notes_on_the_results": {"notes": ["At Sb the calculation gives a contact hyperfine field of +10.1 T, counted as positive along the crystal's net spin moment.", "By Löwdin's projections, Sb's valence shell holds 1.49 s and 4.01 p electrons, of which the p orbital along the axis of Vzz holds 1.34 electrons, and the two across it 1.34 each on average. These counts move charge from anions to cations, so they compare only between sites with like neighbours, and to about 0.03 electron. In our tests an imbalance of under 0.2 electron followed the gradient poorly. In a few test crystals an s electron was worth about −19 mm/s of shift, and a p electron +1.", "The remaining notes are on the crystal's structure and ground state.", "The magnetic order is undecided, since a rougher run with opposed spins, which are slight within the atomic spheres, ended near or below parallel spins and wasn't followed up.", "In r²SCAN+rVV10, a gap as narrow as this crystal's is often half the real one, or less."]}, "run_times": {"this_property": ["r²SCAN+rVV10 single point with electric field gradients (16 atoms, 75 k-points, spin-polarised): 35 s on 16 vCPUs (Intel Xeon).", "r²SCAN+rVV10 single point (16 atoms, 75 k-points, spin-polarised): 33 s on 16 vCPUs (AMD EPYC).", "Together these used 18 vCPU-minutes."]}}